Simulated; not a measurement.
{"formula": "VRh4Zn3", "space_group": "Pmmm", "property": "relaxed structure and formation energy", "method": {"name": "r²SCAN", "program": "dft", "known_error": "On magnetic metals in our tests, it missed measured formation enthalpies by 0.08 eV per atom and volumes by 2% on average. Its competing phases and elements may have used one too. Put on one zero, their energies agreed within 0.13 meV per atom in nine of ten, but about one magnetic run in fifty ended in another state."}, "notes": ["A learned potential took the relaxation's first steps, and DFT finished it. No distortion of lower symmetry was looked for, except any that an order of spins or orbitals brings, so the crystal may be unstable against one.", "The hull is built from a list of measured and predicted phases of these elements, in the same method. Most of those were relaxed by a learned potential and then loosely by DFT, which in a few left the potential's cell as it was.", "In our tests the cohesive energies of 22 transition metals missed by 0.4 eV per atom on average, and a compound carries its elements' errors in proportion.", "The states at the Fermi level are averaged over about 0.1 eV.", "A label such as Rh1 counts that element's sites, in the structure's order.", "The formation energy is relative to bcc V, fcc Rh and hcp Zn."], "caution": "Some of these results are doubtful; see the notes after them.", "values": {"formation_energy_eV_per_atom": -0.497, "energy_above_hull_meV_per_atom": 24, "cohesive_energy_eV_per_atom": 4.35, "band_gap_eV": 0.0, "states_at_fermi_level_per_eV_per_atom": 0.47, "unenhanced_sommerfeld_coefficient_mJ_per_K2_per_mol_of_atoms": 1.11, "density_g_per_cm3": 10.22, "volume_Å3_per_atom": 13.38, "magnetic_order": "ferromagnetic", "kind_of_order_is_decided_in_this_method": false, "net_moment_μB_per_formula_unit": 0.36, "dimensions_of_bonding": 3, "is_polar": false, "nearest_neighbours_Å": {"V–Rh": 2.49, "Rh–Zn": 2.56}, "neighbours": {"V": "8 Rh (4 at 2.49 and 4 at 2.60 Å), 4 Zn at 2.97 Å and 2 V at 3.07 Å", "Rh1": "4 Zn at 2.60 Å, 4 V at 2.60 Å and 6 Rh (4 at 2.88 and 2 at 3.07 Å)", "Rh2": "8 Zn (4 at 2.56 and 4 at 2.60 Å) and 6 Rh (4 at 3.03 and 2 at 3.07 Å)", "Rh3": "2 V at 2.49 Å, 6 Zn (4 at 2.61 and 2 at 2.67 Å) and 6 Rh (2 at 2.88, 2 at 3.03 and 2 at 3.07 Å)", "Zn1": "8 Rh (4 at 2.60 and 4 at 2.67 Å) and 6 Zn (4 at 2.94 and 2 at 3.07 Å)", "Zn2": "8 Rh (2 at 2.56, 2 at 2.60 and 4 at 2.61 Å), 2 Zn at 2.94 Å and 2 V at 2.97 Å"}, "lowest_mixture_of_other_formulas": [{"formula": "VRh6Zn5", "space_group": "Cmmm", "share_of_atoms": 0.5, "formation_energy_eV_per_atom": -0.51, "structure_is_from": "Alexandria"}, {"formula": "VRh3Zn2", "space_group": "Cmmm", "share_of_atoms": 0.5, "formation_energy_eV_per_atom": -0.531, "structure_is_by_analogy": true}], "energy_above_that_mixture_meV_per_atom": 24}, "structure": {"cell": {"a": 3.07, "b": 4.206, "c": 8.289}, "sites": [["V", "1a", 0, 0, 0], ["Rh", "1f", 0.5, 0.5, 0], ["Rh", "1h", 0.5, 0.5, 0.5], ["Rh", "2s", 0.5, 0, 0.2369], ["Zn", "1c", 0, 0, 0.5], ["Zn", "2r", 0, 0.5, 0.2527]], "relaxed_in": "r²SCAN", "before_relaxation": {"source": "a calculated one from the Alexandria database", "space_group": "Pmmm", "cell": {"a": 3.128, "b": 4.243, "c": 8.341}, "sites": [["V", "1a", 0, 0, 0], ["Rh", "1f", 0.5, 0.5, 0], ["Rh", "1h", 0.5, 0.5, 0.5], ["Rh", "2s", 0.5, 0, 0.2349], ["Zn", "1c", 0, 0, 0.5], ["Zn", "2r", 0, 0.5, 0.2523]]}}, "notes_on_the_results": {"notes": ["Another structure of this formula, one built by analogy with a form of ScRh₄Zn₃, in space group R-3m, lies 22 meV per atom below the crystal. That structure has a formation energy of −0.518 eV per atom and 13.3 Å³ per atom, and is listed with 8 atoms in its primitive cell. On its own mesh of k-points, that structure's gap is zero in r²SCAN.", "The relaxed crystal is itself among the listed phases, one from Alexandria.", "The magnetic order is undecided, since the lowest states are too close to rank with confidence. DFT often gives a metal weak moments that the real one lacks, so this one's may not be real."]}, "run_times": {"relaxation_and_ground_state": ["The learned potential PET-OMat, first guess at the structure, which DFT may not use (8 atoms): 11 s on 4 vCPUs (AMD EPYC).", "r²SCAN single point, 9 runs (8 atoms): from 11 s (420 k-points, light settings) to 35 s (512 k-points, spin-polarised, light settings) on 4 vCPUs (AMD EPYC), summing to 3.4 min.", "r²SCAN single point, 4 runs (spin-polarised): from 8 s (8 atoms, 800 k-points) to 23 s (16 atoms, 240 k-points, light settings) on 16 vCPUs (AMD EPYC), summing to 65 s.", "r²SCAN relaxation, 2 runs (8 atoms, 378 k-points, 5 steps): 11 s and 17 s (spin-polarised) on 16 vCPUs (AMD EPYC).", "r²SCAN single point, 8 runs (spin-polarised): from 34 s (16 atoms, 224 k-points, light settings) to 93 s (32 atoms, 128 k-points, light settings) on 16 vCPUs (AMD EPYC), summing to 7.7 min.", "r²SCAN relaxation, 2 runs (16 atoms, 384 k-points, spin-polarised, 6 steps): 2.8 to 3.0 min each on 16 vCPUs (AMD EPYC).", "r²SCAN single point with band energies (8 atoms, 768 k-points, bands at 353 k-points, spin-polarised): 31 s on 16 vCPUs (AMD EPYC).", "Together these used 4.4 vCPU-hours."]}}